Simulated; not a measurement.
{"formula": "Ge4TeSe3", "space_group": "R3m", "property": "surface energy and band edges", "of": {"face": "(1 1 -2 0)", "termination": "half a plane of Ge2Se2, with Ge2TeSe at 1.95 Å beneath it as cut"}, "method": {"name": "r²SCAN+rVV10 on a slab, with HSE06 for the band edges that are marked so", "program": "dft", "known_error": "In our tests on ten faces, ionisation energies were on average 0.4 eV off in HSE06 and 0.8 in r²SCAN, and up to 1.1 and 1.7 too low (MgO), and seven faces' affinities 0.3 and 0.4 eV off on average, and up to 0.9 and 1.2; the surface energy is untested."}, "notes": ["The cut leaves half of one plane on each side, and a face that ends in a whole plane can have very different values.", "The slab is bare and stoichiometric. A learned potential (PET-OMat) chose its cut and starting positions, from which r²SCAN+rVV10 relaxed it, with its middle held. A reconstruction may have been missed.", "The remaining notes are on the crystal's structure and ground state.", "The ground state's two gaps alone don't show whether spin–orbit coupling has inverted the bands.", "With spin–orbit coupling a gap in r²SCAN+rVV10 is usually too narrow, unless the bands are inverted, so it needn't be nearer the real one than the gap without."], "caution": "Some of these results are doubtful; see the notes after them.", "values": {"surface_energy_J_per_m2": 0.36, "ionisation_energy_eV": 4.47, "electron_affinity_eV": 4.26, "ionisation_energy_hse06_eV": 4.49, "electron_affinity_hse06_eV": 4.13, "gap_at_face_eV": 0.22, "tensile_surface_stress_averaged_over_directions_N_per_m": 0.3, "outer_atoms_move_out_from_slab_middle_A": {"Ge": -0.08, "Se": -0.16}}, "structure": {"cell": {"a": 7.955, "c": 10.702}, "sites": [["Ge", "3a", 0, 0, 0], ["Ge", "9b", 0.1599, 0.8401, 0.3338], ["Te", "3a", 0, 0, 0.5296], ["Se", "9b", 0.1672, 0.8328, 0.8763]], "relaxed_in": "r²SCAN+rVV10", "starting_structure": "an ordered model of a disordered alloy, made by putting other elements into a structure from the Materials Project or the Crystallography Open Database and relaxing it with the learned potential PET-OMat", "slab": {"atoms": 40, "thickness_A": 19.9, "surface_cell": {"a": 5.82, "b": 8.49, "gamma": 84.9}}}, "ground_state": {"method": "r²SCAN+rVV10", "program": "dft", "energy_above_hull_meV_per_atom": 65, "magnetic_order": "none"}, "notes_on_the_results": {"notes": ["The cut breaks 4.1 Ge–Se (2.66 Å) and 4.1 Ge–Te (2.81 Å) bonds per nm², besides 8.1 Ge–Se (3.24 Å) contacts, for the two new faces together.", "The values leave out spin–orbit coupling, which takes the crystal's gap from 0.22 to 0.11 eV, and can move both band edges. If it inverts the bands, the real face may have states that cross the gap.", "The remaining notes are on the crystal's structure and ground state.", "In r²SCAN+rVV10, a gap as narrow as this crystal's is often half the real one, or less."]}, "run_times": {"this_property": ["The learned potential PET-OMat, first guess at the structure, which DFT may not use (8 atoms): 8 s on 4 vCPUs (AMD EPYC).", "The learned potential PET-OMat, screening and relaxations of candidate slabs, 5 runs (at most 128 atoms): from 45 s (1 face) to 3.8 min (12 faces) on 16 vCPUs, summing to 8.7 min.", "r²SCAN+rVV10 single point, 21 runs: from 10 s (8 atoms, 168 k-points) to 3.8 min (80 atoms, 35 k-points, cell with vacuum) on 16 vCPUs (AMD EPYC), summing to 23 min.", "r²SCAN+rVV10 single point, 5 runs: from 17 s (8 atoms, 150 k-points) to 31 s (8 atoms, 210 k-points) on 4 vCPUs (AMD EPYC), summing to 2.0 min.", "r²SCAN+rVV10 relaxation in a fixed cell, 2 runs (12 k-points, cell with vacuum, 6 steps): 43 s (24 atoms) and 43 s (40 atoms) on 16 vCPUs (AMD EPYC).", "r²SCAN+rVV10 single point with band energies (40 atoms, 20 k-points, bands at 29 k-points, cell with vacuum): 91 s on 16 vCPUs (AMD EPYC).", "r²SCAN+rVV10 single point with band energies (8 atoms, 108 k-points, bands at 1 k-point): 10 s on 4 vCPUs (AMD EPYC).", "HSE06 single point with band energies, 3 runs (8 atoms, 108 k-points, bands at 3 k-points): 34 to 50 s each on 16 vCPUs (AMD EPYC), summing to 2.2 min.", "HSE06 single point (24 atoms, 6 k-points, cell with vacuum): 8.5 min on 16 vCPUs (AMD EPYC).", "Together these used 12 vCPU-hours.", "These runs were for 9 cuts of its faces together."]}}